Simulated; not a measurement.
{"formula": "BaLaAuS3", "space_group": "Pnma", "property": "Mössbauer parameters", "of": {"nucleus": "197Au"}, "method": {"name": "r²SCAN+rVV10", "program": "dft", "known_error": "Those of linear gold(I) were 11 to 38% too small, and those of square-planar gold(III) up to 1.9 mm/s off, most of all where the measured one is near zero."}, "notes": ["Spin–orbit coupling is left out, which can move the gradients at and beside Au. In our tests it moved some heavy elements' by next to nothing, and Bi's in Bi₂Se₃ by over half.", "The remaining notes are on the crystal's structure and ground state.", "The gap in r²SCAN+rVV10 is typically 20 to 30% too narrow, by our tests."], "structure": {"cell": {"a": 11.899, "b": 4.282, "c": 11.757}, "sites": [["Ba", "4c", 0.1828, 0.25, 0.0103], ["La", "4c", 0.0061, 0.25, 0.326], ["Au", "4c", 0.2858, 0.25, 0.7486], ["S", "4c", 0.1117, 0.25, 0.5543], ["S", "4c", 0.288, 0.25, 0.3063], ["S", "4c", 0.4682, 0.25, 0.6496]], "relaxed_in": "r²SCAN+rVV10", "starting_structure": "a calculated one from the Open Quantum Materials Database"}, "values": {"sites": {"Au": {"isomer_shift_mm_per_s": null, "quadrupole_splitting_mm_per_s": 5.05, "Vzz_1e21_V_per_m2": 47.4, "asymmetry": 0.15, "Vzz_axis": "at 87° to its shortest bond (to S)"}}}, "ground_state": {"method": "r²SCAN+rVV10", "program": "dft", "energy_above_hull_meV_per_atom": 40, "magnetic_order": "none"}, "notes_on_the_results": {"notes": ["The parameters are for atoms at rest. Velocities are for the γ ray of 77.3 keV. The splitting has the sign of eQVzz, for the ground level's tabulated quadrupole moment Q of +547 mb (Stone, IAEA, INDC(NDS)-0833, 2021).", "At Au the isomer shift comes out as +0.61 mm/s.", "By Löwdin's projections in the DFT code, Au's d orbitals hold 9.64 electrons, and dxy + dx²−y² − (dxz + dyz)/2 − dz² is −0.02, with z along the axis of Vzz. These counts move charge from anions to cations, so they compare only between sites with like neighbours, and to about 0.03 electron. A positive imbalance makes Vzz more positive, but uneven p orbitals, which aren't counted, often outweigh it.", "The isomer shift is against a source in Pt, from the density at the nucleus by a straight line that is fitted to the measured shifts of 12 sites. It misses those by nearly a fifth of their range, so the shift isn't given as a value."]}, "run_times": {"this_property": ["r²SCAN+rVV10 single point with electric field gradients (24 atoms, 84 k-points): 97 s on 4 vCPUs (Intel Xeon).", "r²SCAN+rVV10 single point (24 atoms, 84 k-points): 40 s on 16 vCPUs (Intel Xeon).", "Together these used 17 vCPU-minutes."]}}